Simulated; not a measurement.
{"material": "amorphous SiO₂/largely crystalline HfO₂ with an oxide layer of C, at 3.6×10¹⁴ cations/cm²", "family": "thinner and thicker dipole layers between amorphous silica and largely crystalline hafnia", "design": {"dopant": "C", "codopant": null, "share": 50, "cations": 4}, "added_cations_1e14_per_cm2": {"C": 3.63}, "method": "Learned potentials made this structure. NEP89 quenched the two films, and PET-MAD relaxed them, and then, with every mass set to 25 u, melted the middle of the stack at 5000 K, held it at 3200 K for 4.5 ps, cooled it to 1400 K in 9 ps and then to 100 K, and relaxed it. r²SCAN at 500 eV (PAW, Γ point, dipole correction) then relaxed it for up to 12 steps, towards 0.12 eV/Å. Atoms tagged 0 stayed where the potentials put them, and those tagged 2 moved as one body. The undoped stacks' and crystalline oxides' values were calculated beforehand in the DFT code, with the same PAW files. A threshold shift is the vacuum step of a blank, which is the same stack with a layer of HfO₂, less this stack's. In trials with C alone, at eight cations a cell, no chain of bonds joined the silica to the hafnia in 12 of 16 cells. The shift of such a cell is that of two separate faces with the oxide between them, and not of a bonded gate stack. About half of the carbon was free CO₂. The blank's layer has as many cations as this one. What HSE06 adds to the blank is taken from a blank with eight. No cell was tested for whether bonds still join the silica to the hafnia.", "check_against_measurements": "At this dose the method failed its check. With La, Al and Y, mean shifts from the blank were 0.165 V off, where predicting no shift gives 0.166, though the three came out in the measured order. From the stack with no layer, which wasn't the check's zero, they were 0.05 V off. The measured values were interpolated or scaled from other doses, and the other elements and quantities are unchecked at this one. No measured shift was compared for C.", "limits": "There is no silicon channel, gate metal or fixed charge, and the layer was put at the interface by hand. The potentials have no explicit long-range electrostatics. PET-MAD's energies favour large dipoles more than r²SCAN's do, so it probably exaggerates differences between layers. The slab's free faces can set its gap. The melt's height is fixed by an assumed volume for each oxide, which the added thickness mostly repeats.", "note": "This is one small glass. Its step scatters from glass to glass by 0.6 to 1.2 V, depending on the layer, so only the mean of many is a prediction. A state's shares are as the DFT code divides it among the atoms, and another division would give other shares.", "zero_of_the_shifts": "The blank only adds HfO₂ to HfO₂, which should shift nothing, yet its vacuum step lies 0.21 ± 0.05 V from that of the stack with no layer, for an unknown cause. So the zero of these shifts is unsure by about that much, and those from the blank were mostly more negative than the measured ones.", "r2SCAN": {"vacuum_step_hafnia_less_silica_eV": -1.798, "slab_gap_eV": 3.847, "highest_filled_state_shares": {"O": 0.95, "Si": 0.01, "Hf": 0.01, "C": 0.03}, "lowest_empty_state_shares": {"O": 0.4, "Si": 0.0, "Hf": 0.6, "C": 0.0}, "threshold_shift_V": 0.335, "largest_force_left_eV_per_angstrom": 0.168, "dopants": {"C": {"effective_coordination_number": 2.31, "oxygen_bond_angstrom": 1.213, "share_of_its_oxygens_on_Si": 0.1, "share_of_its_oxygens_on_Hf": 0.4}}, "Si_O_Si_bridges": 46, "oxygens_on_one_Si": 4, "O_O_bonds": 0}, "structure_from_the_learned_potentials": {"cell_angstrom": [10.5, 10.5, 28.0], "elements": "O Si O Si O O Si Si O Si O Si O O O O Si O O O O Si Si O O O Si O O O O O Si O O O O Si O O O O Si O O Si Si Si O O O Si O O Si O O O O O O Si Si O O O O O Si Si Si Si O O O O O Hf O Hf O Hf O O O O Hf O O O Hf O O O Hf Hf O O O O O Hf O O O Hf O O O O O Hf Hf Hf Hf Hf Hf O O Hf O O O O Hf Hf O Hf O O Hf O Hf O O O O Hf Hf Hf O O O O C O O O O O O C C O O C", "tags": "110001111000001110101000011001101010100010010100000011001001111111111100121211121111221212211211111221221222122112122122212212122222111122121211111111111111", "positions_angstrom": [[3.536, 9.99, 13.74], [6.356, 2.516, 10.998], [5.775, 4.204, 5.436], [0.482, 7.724, 6.08], [7.397, 4.171, 7.446], [2.876, 3.946, 9.887], [5.75, 10.056, 10.975], [4.657, 8.824, 13.537], [7.289, 2.904, 12.273], [7.151, 4.893, 6.0], [1.87, 5.605, 8.315], [2.647, 4.184, 8.325], [4.549, 8.046, 6.338], [10.038, 4.964, 7.311], [7.011, 2.457, 9.529], [7.489, 5.212, 9.97], [6.457, 6.442, 9.698], [0.224, 9.252, 5.535], [7.533, 7.658, 9.606], [6.677, 8.81, 7.45], [5.621, 1.118, 11.332], [1.114, 0.074, 5.988], [10.056, 5.0, 5.68], [2.691, 8.866, 8.241], [0.391, 0.531, 7.356], [3.615, 4.97, 12.259], [3.696, 3.703, 11.246], [0.072, 7.45, 7.655], [1.223, 1.496, 5.207], [10.089, 5.999, 9.804], [1.146, 2.136, 10.436], [8.544, 4.627, 5.176], [3.175, 9.84, 9.478], [0.797, 4.043, 5.2], [3.232, 2.222, 11.75], [3.434, 2.932, 5.491], [7.011, 10.059, 9.964], [5.918, 7.465, 6.969], [4.088, 4.281, 7.59], [10.306, 6.548, 5.198], [3.956, 7.501, 12.902], [8.363, 1.619, 7.541], [0.286, 5.98, 8.336], [9.505, 3.53, 9.914], [2.669, 10.062, 6.041], [8.716, 3.426, 12.876], [9.507, 0.617, 8.164], [7.537, 9.067, 8.796], [5.611, 6.534, 8.261], [2.092, 7.518, 6.028], [8.942, 9.605, 8.268], [4.738, 3.371, 6.394], [9.742, 2.308, 12.233], [9.587, 0.965, 9.75], [7.131, 2.637, 7.931], [1.788, 3.089, 7.453], [9.041, 4.868, 12.102], [5.706, 2.26, 7.164], [6.842, 6.506, 6.032], [5.765, 5.852, 13.68], [4.593, 9.324, 10.072], [10.079, 2.204, 10.637], [4.741, 6.152, 12.43], [5.468, 6.475, 10.992], [5.254, 3.667, 10.884], [2.199, 10.137, 10.803], [5.772, 9.325, 12.437], [3.291, 0.985, 9.227], [2.456, 1.28, 10.656], [9.013, 4.967, 10.457], [1.808, 2.898, 5.816], [3.081, 8.616, 6.675], [1.387, 0.116, 13.807], [2.002, 8.924, 22.82], [3.717, 3.055, 17.174], [5.502, 8.922, 22.816], [2.047, 5.39, 19.054], [1.982, 9.23, 17.378], [7.12, 7.889, 16.925], [3.753, 2.525, 22.383], [7.253, 10.443, 17.238], [3.818, 1.376, 18.691], [0.231, 0.058, 17.229], [7.246, 5.293, 16.878], [3.755, 3.994, 20.992], [7.255, 3.993, 21.001], [6.096, 6.599, 15.495], [2.011, 6.481, 22.765], [1.959, 7.849, 18.89], [0.252, 3.997, 21.004], [7.252, 2.52, 22.387], [0.203, 8.04, 17.128], [7.034, 2.794, 16.96], [9.002, 6.48, 22.772], [8.848, 3.95, 16.537], [0.224, 1.344, 18.71], [1.707, 3.56, 16.228], [9.263, 2.546, 18.035], [5.545, 5.269, 19.118], [2.006, 3.673, 22.812], [7.257, 1.268, 20.801], [5.461, 9.236, 17.508], [3.761, 6.523, 20.806], [0.245, 1.271, 20.806], [10.147, 5.313, 16.977], [5.505, 5.112, 21.289], [0.25, 9.243, 21.007], [7.256, 6.521, 20.81], [4.705, 5.726, 16.629], [3.751, 9.242, 21.0], [9.001, 3.672, 22.82], [0.221, 6.48, 18.562], [5.556, 4.048, 17.523], [3.754, 7.774, 22.393], [3.663, 6.711, 18.687], [0.252, 7.776, 22.4], [9.003, 5.113, 21.296], [2.03, 0.142, 19.138], [5.504, 1.229, 22.752], [7.253, 7.773, 22.397], [3.752, 1.268, 20.801], [9.001, 0.149, 19.133], [7.255, 9.24, 21.002], [5.504, 6.478, 22.766], [9.059, 9.273, 17.462], [0.251, 2.525, 22.39], [5.516, 0.063, 19.131], [5.504, 10.356, 21.283], [0.255, 6.523, 20.815], [9.001, 8.924, 22.824], [2.001, 10.36, 21.289], [5.5, 3.671, 22.813], [7.326, 6.649, 18.698], [9.178, 9.805, 12.866], [8.808, 3.614, 14.499], [8.92, 5.386, 19.218], [2.001, 1.233, 22.757], [9.001, 10.36, 21.29], [7.276, 1.452, 18.549], [2.006, 5.113, 21.29], [9.093, 9.63, 15.17], [8.999, 1.23, 22.764], [5.512, 2.543, 18.929], [8.916, 7.905, 18.888], [2.269, 9.956, 14.3], [3.757, 8.104, 17.224], [5.552, 7.827, 18.961], [5.422, 8.445, 14.95], [1.92, 2.533, 18.234], [3.833, 0.107, 17.196], [8.354, 6.693, 14.608], [2.372, 3.135, 17.118], [9.474, 6.681, 14.27], [0.071, 6.728, 13.947], [2.165, 9.191, 15.338], [9.176, 9.751, 14.01]]}, "structure_after_r2SCAN": {"cell_angstrom": [10.5, 10.5, 28.0], "elements": "O Si O Si O O Si Si O Si O Si O O O O Si O O O O Si Si O O O Si O O O O O Si O O O O Si O O O O Si O O Si Si Si O O O Si O O Si O O O O O O Si Si O O O O O Si Si Si Si O O O O O Hf O Hf O Hf O O O O Hf O O O Hf O O O Hf Hf O O O O O Hf O O O Hf O O O O O Hf Hf Hf Hf Hf Hf O O Hf O O O O Hf Hf O Hf O O Hf O Hf O O O O Hf Hf Hf O O O O C O O O O O O C C O O C", "tags": "110001111000001110101000011001101010100010010100000011001001111111111100121211121111221212211211111221221222122112122122212212122222111122121211111111111111", "positions_angstrom": [[3.636, 10.068, 13.345], [6.307, 2.525, 10.978], [5.775, 4.204, 5.436], [0.482, 7.724, 6.08], [7.397, 4.171, 7.446], [2.835, 3.901, 9.872], [5.762, 10.088, 10.86], [4.677, 8.823, 13.263], [7.246, 2.897, 12.238], [7.151, 4.893, 6.0], [1.87, 5.605, 8.315], [2.647, 4.184, 8.325], [4.549, 8.046, 6.338], [10.038, 4.964, 7.311], [6.989, 2.489, 9.526], [7.477, 5.227, 9.956], [6.449, 6.445, 9.662], [0.224, 9.252, 5.535], [7.493, 7.692, 9.655], [6.677, 8.81, 7.45], [5.585, 1.117, 11.299], [1.114, 0.074, 5.988], [10.056, 5.0, 5.68], [2.691, 8.866, 8.241], [0.391, 0.531, 7.356], [3.485, 4.972, 12.186], [3.631, 3.665, 11.234], [0.072, 7.45, 7.655], [1.223, 1.496, 5.207], [10.079, 6.004, 9.793], [1.135, 2.116, 10.433], [8.544, 4.627, 5.176], [3.163, 9.849, 9.453], [0.797, 4.043, 5.2], [3.206, 2.192, 11.761], [3.434, 2.932, 5.491], [7.018, 10.146, 9.869], [5.918, 7.465, 6.969], [4.088, 4.281, 7.59], [10.306, 6.548, 5.198], [3.925, 7.491, 12.742], [8.363, 1.619, 7.541], [0.286, 5.98, 8.336], [9.508, 3.519, 9.846], [2.669, 10.062, 6.041], [8.697, 3.392, 12.785], [9.507, 0.617, 8.164], [7.537, 9.067, 8.796], [5.611, 6.534, 8.261], [2.092, 7.518, 6.028], [8.942, 9.605, 8.268], [4.738, 3.371, 6.394], [9.69, 2.254, 12.163], [9.578, 0.944, 9.741], [7.131, 2.637, 7.931], [1.788, 3.089, 7.453], [9.041, 4.823, 12.027], [5.706, 2.26, 7.164], [6.842, 6.506, 6.032], [5.812, 5.758, 13.283], [4.601, 9.346, 9.994], [10.069, 2.196, 10.589], [4.634, 6.123, 12.217], [5.31, 6.465, 10.796], [5.198, 3.67, 10.902], [2.18, 10.086, 10.771], [5.88, 9.247, 12.248], [3.266, 0.992, 9.247], [2.421, 1.235, 10.688], [9.006, 4.951, 10.399], [1.808, 2.898, 5.816], [3.081, 8.616, 6.675], [1.554, 0.39, 13.327], [1.971, 8.69, 22.118], [3.695, 2.89, 16.47], [5.472, 8.688, 22.114], [2.06, 5.196, 18.388], [1.913, 9.077, 16.694], [7.233, 7.81, 16.348], [3.722, 2.291, 21.68], [7.212, 10.343, 16.556], [3.762, 1.217, 17.988], [0.158, -0.085, 16.512], [7.18, 5.231, 16.321], [3.724, 3.76, 20.29], [7.224, 3.759, 20.299], [6.126, 6.505, 15.039], [1.98, 6.247, 22.063], [1.912, 7.667, 18.201], [0.221, 3.763, 20.302], [7.221, 2.286, 21.685], [0.166, 7.917, 16.434], [7.042, 2.718, 16.44], [8.971, 6.246, 22.07], [8.881, 3.972, 16.339], [0.2, 1.133, 18.02], [1.728, 3.366, 15.428], [9.216, 2.382, 17.596], [5.5, 5.086, 18.473], [1.975, 3.439, 22.11], [7.226, 1.034, 20.099], [5.417, 9.128, 16.812], [3.73, 6.288, 20.104], [0.214, 1.037, 20.104], [10.362, 5.216, 16.352], [5.474, 4.877, 20.587], [0.219, 9.009, 20.305], [7.224, 6.287, 20.108], [4.651, 5.638, 16.072], [3.72, 9.008, 20.298], [8.97, 3.438, 22.118], [0.261, 6.381, 17.899], [5.493, 3.874, 16.894], [3.723, 7.539, 21.691], [3.654, 6.524, 17.969], [0.221, 7.542, 21.698], [8.972, 4.878, 20.594], [2.002, -0.063, 18.427], [5.473, 0.994, 22.05], [7.222, 7.539, 21.694], [3.72, 1.033, 20.099], [8.972, -0.083, 18.45], [7.224, 9.006, 20.3], [5.473, 6.244, 22.064], [8.998, 9.084, 16.799], [0.22, 2.29, 21.688], [5.459, -0.104, 18.453], [5.473, 10.122, 20.581], [0.224, 6.289, 20.113], [8.97, 8.69, 22.122], [1.97, 10.126, 20.587], [5.469, 3.436, 22.111], [7.309, 6.526, 18.066], [9.407, 9.642, 12.159], [8.817, 3.575, 14.367], [8.835, 5.082, 18.425], [1.97, 0.998, 22.055], [8.97, 10.126, 20.588], [7.236, 1.292, 17.905], [1.975, 4.879, 20.588], [9.019, 9.533, 14.444], [8.968, 0.995, 22.061], [5.434, 2.371, 18.282], [8.96, 7.688, 18.26], [2.324, 10.073, 13.773], [3.68, 8.002, 16.585], [5.522, 7.644, 18.228], [5.44, 8.441, 14.665], [1.856, 2.314, 17.438], [3.828, -0.002, 16.473], [8.458, 6.644, 14.151], [2.351, 2.945, 16.344], [9.594, 6.6, 13.854], [0.2, 6.635, 13.552], [2.058, 9.154, 14.645], [9.24, 9.609, 13.296]]}, "run_times": ["melt and quench of 2 cells with the learned potential PET-MAD, 64 runs (156 atoms): 2,138 to 4,787 s each on 4 vCPUs (AMD EPYC, Intel Xeon).", "r²SCAN relaxation, 121 runs (156 atoms): 128 to 679 s each on 16 vCPUs (AMD EPYC, Intel Xeon).", "HSE06 single point, 3 runs (156 atoms): 426 to 552 s each on 16 vCPUs (AMD EPYC)."]}